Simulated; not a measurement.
{"formula": "In2Nb6VCl18", "space_group": "R-3", "property": "relaxed structure and formation energy", "method": {"name": "r²SCAN+U (U = 1 eV on V)", "program": "dft", "known_error": "On oxides and halides with a U in our tests, it missed measured formation enthalpies by 0.03 eV per atom and volumes by 1% on average. Its competing phases and elements may have used one too. Put on one zero, their energies agreed within 0.13 meV per atom in nine of ten, but about one magnetic run in fifty ended in another state."}, "notes": ["A learned potential took the relaxation's first steps, and DFT finished it. No distortion of lower symmetry was looked for, except any that an order of spins or orbitals brings, so the crystal may be unstable against one.", "The hull is built from a list of measured and predicted phases of these elements, in the same method. Most of those were relaxed by a learned potential and then loosely by DFT, which in a few left the potential's cell as it was.", "The energies of the metals with a U, and of O₂, F₂ and Cl₂, each have a shift that is fitted to measured formation enthalpies.", "A label such as Cl1 counts that element's sites, in the structure's order.", "Our list of phases has no other structure of this formula, so none was compared.", "In our tests on five chlorides and bromides, the gap in r²SCAN with a U was up to 1.5 eV too narrow.", "r²SCAN+U can choose the wrong magnetic order, or give one to a crystal that really has none."], "caution": "Some of these results are doubtful; see the notes after them.", "structure": {"cell": {"a": 9.193, "c": 25.333}, "sites": [["In", "6c", 0, 0, 0.2787], ["Nb", "18f", 0.0438, 0.2017, 0.5471], ["V", "3a", 0, 0, 0], ["Cl", "18f", 0.0298, 0.2414, 0.942], ["Cl", "18f", 0.0484, 0.2438, 0.1675], ["Cl", "18f", 0.0507, 0.2364, 0.3889]], "relaxed_in": "r²SCAN+U (U = 1 eV on V)", "before_relaxation": {"source": "a calculated one from the Materials Cloud three-dimensional crystals database, as copied in the data set Massive Atomic Diversity", "space_group": "R-3", "cell": {"a": 9.034, "c": 24.821}, "sites": [["In", "6c", 0, 0, 0.2785], ["Nb", "18f", 0.0458, 0.2045, 0.5478], ["V", "3a", 0, 0, 0], ["Cl", "18f", 0.0317, 0.2381, 0.9429], ["Cl", "18f", 0.0444, 0.2402, 0.1678], ["Cl", "18f", 0.0525, 0.2387, 0.3875]]}}, "values": {"formation_energy_eV_per_atom": -1.459, "energy_above_hull_meV_per_atom": 9, "band_gap_eV": 0.8, "gap_is_direct": false, "least_direct_gap_eV": 0.86, "density_g_per_cm3": 3.97, "volume_Å3_per_atom": 22.89, "magnetic_order": "ferromagnetic", "kind_of_order_is_decided_in_this_method": false, "net_moment_μB_per_formula_unit": 3.0, "dimensions_of_bonding": 3, "is_polar": false, "nearest_neighbours_Å": {"Nb–Cl": 2.45, "V–Cl": 2.56, "In–Cl": 3.42}, "neighbours": {"In": "12 Cl (3 at 3.42, 3 at 3.48 and 6 at 3.49 Å) [InCl₁₂ anticuboctahedron]", "Nb": "5 Cl at 2.45 to 2.65 Å and 4 Nb (2 at 2.92 and 2 at 2.93 Å)", "V": "6 Cl at 2.56 Å [VCl₆ octahedron]", "Cl1": "1 V at 2.56 Å, 1 Nb at 2.65 Å (V–Cl–Nb 135°) and 1 In at 3.49 Å", "Cl2": "2 Nb at 2.45 Å (73° apart) and 1 In at 3.49 Å", "Cl3": "2 Nb at 2.46 and 2.47 Å (73° apart) and 2 In at 3.42 and 3.48 Å"}, "lowest_mixture_of_other_formulas": [{"formula": "InNb6Cl15", "space_group": "Pmma", "share_of_atoms": 0.543, "formation_energy_eV_per_atom": -1.488, "structure_is_from": "the Materials Project"}, {"formula": "In2Nb3Cl9", "space_group": "C2/m", "share_of_atoms": 0.346, "formation_energy_eV_per_atom": -1.389, "structure_is_by_analogy": true}, {"formula": "VCl2", "space_group": "P-3m1", "share_of_atoms": 0.111, "formation_energy_eV_per_atom": -1.615, "structure_is_from": "the Materials Project"}], "energy_above_that_mixture_meV_per_atom": 9}, "notes_on_the_results": {"notes": ["Another state ties with parallel spins, which are shown by convention.", "Through its 12 Cl, In shares faces with 3 Nb, edges with 3 In and 3 Nb, and corners with 6 Nb and 3 V. Through its 5 Cl, Nb shares a face with 1 In, an edge with 1 In, and corners with 2 In, 4 Nb (Nb–Cl–Nb 73°) and 1 V. Through its 6 Cl, V shares corners with 6 In and 6 Nb.", "The formation energy is relative to tetragonal In, bcc Nb, V's fitted energy and Cl₂'s fitted energy.", "The magnetic order is undecided, since the lowest states are too close to rank with confidence. The spins lie 9.2 Å or more apart and hardly couple, so they would be paramagnetic at all but the lowest temperatures.", "Occupations of the d shells' natural orbitals, out of 1 for each spin, with U = 1 eV on V: V, majority 0.99 × 3, 0.14 × 2 and minority 0.11 × 2, 0.03 × 3.", "The band gap runs from the top of the valence bands at Γ in the minority spin to the bottom of the conduction bands at a point near k = (0.27, 0.29, 0.63) in the other. The least direct gap within one spin lies at Γ. Here k is in the reciprocal axes of the conventional cell."]}, "run_times": {"relaxation_and_ground_state": ["The learned potential PET-OMat, first guess at the structure, which DFT may not use (27 atoms): 8 s on 4 vCPUs (AMD EPYC).", "r²SCAN+U single point, 2 runs (27 atoms): 11 s (25 k-points, light settings) and 28 s (16 k-points, spin-polarised) on 4 vCPUs (AMD EPYC).", "r²SCAN+U single point, 6 runs (spin-polarised): from 9 s (27 atoms, 25 k-points, light settings) to 42 s (54 atoms, 16 k-points, light settings) on 16 vCPUs (AMD EPYC), summing to 2.4 min.", "r²SCAN+U relaxation, 3 runs (spin-polarised): from 26 s (27 atoms, 4×4×4 k-mesh, 2 steps) to 47 s (27 atoms, 50 k-points, 7 steps) on 16 vCPUs (AMD EPYC), summing to 1.7 min.", "r²SCAN+U single point with band energies, 2 runs (27 atoms, 4×4×4 k-mesh, spin-polarised): 25 s (bands at 18 k-points) and 34 s (bands at 41 k-points) on 16 vCPUs (AMD EPYC).", "Together these used 84 vCPU-minutes."]}}